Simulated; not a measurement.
{"formula": "V12NiPt3", "space_group": "Pmmm", "property": "electric field gradients and quadrupole couplings", "method": {"name": "r²SCAN", "program": "our DFT code", "known_error": "These runs use our DFT code's usual PAW data, as the ground state did."}, "notes": ["The gradients are for atoms at rest. Vzz is the tensor's principal value of largest size. A coupling is the size of eQVzz/h, for the isotope's tabulated quadrupole moment Q (Stone, IAEA, INDC(NDS)-0833, 2021). A site's number counts its element's sites in the structure's order.", "Spin–orbit coupling is left out, which can move the gradients at and beside Pt. In our tests it moved some heavy elements' by next to nothing, and Bi's in Bi₂Se₃ by over half.", "The gradients are those of the magnetic state, whose order, uneven filling of the orbitals or slight distortion can give a site a gradient or an asymmetry that the structure's symmetry forbids. Where it makes a site's atoms differ, the largest is given. An NQR line leaves out the hyperfine field of that order, which would split it.", "The remaining notes are on the crystal's structure and ground state.", "r²SCAN can give a metal moments that are too large, or that the real one lacks, and can choose the wrong order."], "caution": "Some of these results are doubtful; see the notes after them.", "structure": {"cell": {"a": 4.761, "b": 4.761, "c": 9.512}, "sites": [["V", "2i", 0.2555, 0, 0], ["V", "2j", 0.2513, 0, 0.5], ["V", "2r", 0, 0.5, 0.1221], ["V", "2r", 0, 0.5, 0.3736], ["V", "4v", 0.5, 0.2529, 0.2447], ["Ni", "1f", 0.5, 0.5, 0], ["Pt", "1h", 0.5, 0.5, 0.5], ["Pt", "2q", 0, 0, 0.2494]], "relaxed_in": "r²SCAN", "starting_structure": "a guess, made by putting other elements into another crystal's structure, and relaxing or resizing it with learned potentials"}, "values": {"sites": {"V1": {"Vzz_1e21_V_per_m2": -1.62, "asymmetry": 0.61, "isotope": "51V", "quadrupole_coupling_size_MHz": 2.04, "highest_NQR_line_MHz": 0.419}, "V2": {"Vzz_1e21_V_per_m2": 0.61, "asymmetry": 0.5, "isotope": "51V", "quadrupole_coupling_size_MHz": 0.766, "highest_NQR_line_MHz": 0.16}, "V3": {"Vzz_1e21_V_per_m2": 1.64, "asymmetry": 0.85, "isotope": "51V", "quadrupole_coupling_size_MHz": 2.06, "highest_NQR_line_MHz": 0.407}, "V4": {"Vzz_1e21_V_per_m2": 0.46, "asymmetry": 0.12, "isotope": "51V", "quadrupole_coupling_size_MHz": 0.584, "highest_NQR_line_MHz": 0.125}, "V5": {"Vzz_1e21_V_per_m2": 0.79, "asymmetry": 0.74, "isotope": "51V", "quadrupole_coupling_size_MHz": 0.992, "highest_NQR_line_MHz": 0.2}, "Ni": {"Vzz_1e21_V_per_m2": -0.28, "asymmetry": 0.96, "isotope": "61Ni", "quadrupole_coupling_size_MHz": 1.1, "highest_NQR_line_MHz": 0.627}, "Pt1": {"Vzz_1e21_V_per_m2": 1.3, "asymmetry": 0.7, "Vzz_axis": "at 85° to its shortest bond (to V)"}, "Pt2": {"Vzz_1e21_V_per_m2": 0.48, "asymmetry": 0.24, "Vzz_axis": "at 72° to its shortest bond (to V)"}}}, "ground_state": {"method": "r²SCAN", "program": "our DFT code", "energy_above_hull_meV_per_atom": 16, "magnetic_order": "antiferromagnetic"}, "notes_on_the_results": {"notes": ["At Pt2, a coarser mesh of k-points changes the gradient by 8%.", "By Löwdin's projections in our DFT code, Pt1's d orbitals hold 8.78 electrons, and dxy + dx²−y² − (dxz + dyz)/2 − dz² is 0.00, with z along the axis of Vzz; Pt2's d orbitals hold 8.78 electrons, and dxy + dx²−y² − (dxz + dyz)/2 − dz² is 0.00, with z along the axis of Vzz. These counts move charge from anions to cations, so they compare only between sites with like neighbours, and to about 0.03 electron. A positive imbalance makes Vzz more positive, but uneven p orbitals, which aren't counted, often outweigh it.", "The gradient at Pt1 and Pt2 is what is left of large parts that cancel.", "The gradient at Ni is less sure than the known error says. In our repeats of gradients over 0.3 × 10²¹ V/m² that passed our other checks, our DFT code's and VASP's sizes differed by over a quarter at 17 of 48 sites of Ni, against 4% of the sites of most other elements.", "At V1, V2, V3, V4, V5 and Ni, a coarser mesh of k-points may change the gradient by up to a quarter, or by 0.04 × 10²¹ V/m² where it is small.", "We haven't compared a gradient at Pt1 and Pt2 with measurement, so the known error doesn't cover it.", "Where the asymmetry is near 1, Vzz's sign and axis say little.", "The remaining notes are on the crystal's structure and ground state.", "In its magnetic order, a distortion shifts atoms by up to 0.01 Å, which is averaged out in the structure that is given."]}, "run_times": {"this_property": ["Our DFT code, r²SCAN single point with electric field gradients (16 atoms, 900 k-points, spin-polarised): 10 min on 16 vCPUs (Intel Xeon).", "Our DFT code, r²SCAN single point with electric field gradients on a coarser k-mesh as a check (16 atoms, 448 k-points, spin-polarised): 2.2 min on 16 vCPUs (Intel Xeon).", "Our DFT code, r²SCAN single point (16 atoms, 448 k-points, spin-polarised): 7.4 min on 16 vCPUs (Intel Xeon).", "Together these used 5.3 vCPU-hours."]}}